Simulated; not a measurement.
{"material": "AuAl₂ on Ge(110)", "family": "metallic compounds on silicon and germanium", "design": {"semiconductor": "Ge", "face": "(110)", "contact": "AuAl2"}, "name": "AuAl₂ on Ge(110)", "semiconductor": "Ge", "semiconductor_face": "(110)", "contact": "AuAl2", "contact_structure": "fluorite type", "contact_space_group": "Fm-3m", "spin": "none, so any magnetic order is left out", "terminating_element": null, "segregated_element": null, "method": "Periodic cells of alternating semiconductor and contact, each with two interfaces and its own orientation of the contact, which takes the strain. The learned potential PET-MAD chose each cell's endings and arrangement. Our DFT code then relaxed all but the semiconductor's middle in r²SCAN (PAW, 480 eV). A barrier joins r²SCAN's Fermi level to the bulk's HSE06 band edges through the electrostatic potential in that middle, with spin–orbit coupling in the valence edge. It and the interface energy are means of the cell's two interfaces. The interface energy is against the bulk semiconductor and the strained contact, whose strain energy is the learned potential's, at the chemical potentials given, which are in the middle of any range that is left free, and against the pure element for any added atoms. That with no reservoir has each cell at the potentials that favour it least, of those that the two crystals allow. A relaxation has settled once its forces are under 0.12 eV/Å and the next step promises under 0.03 eV, or once they are under 0.35 eV/Å and two steps have gained under 0.03 eV.", "check_against_measurements": {"summary": "This method failed its comparison with measurements on such contacts. Against published barriers of 12 compound contacts on Si and Ge, half of them sputtered nitrides and most with one reading, it was 0.30 eV off (root mean square). The difference between two contacts was 0.36 eV off, which is worse than the 0.26 eV of predicting none, and had the right sign in only 7 of 18 pairs that differ by 0.2 eV or more. Three of the nitrides, including the worst miss, had an amorphous layer at the interface, which the calculation lacks, but it fails without them too. SiGe and interface energies are unchecked. So these values are this method's, and aren't known to be a real contact's.", "properties": {}}, "known_limit": "In the comparison with measurements, six of the seven contacts on Ge whose electron barriers were calculated under 0.35 eV measure 0.49 to 0.60 eV. So a low calculated electron barrier on Ge, or a high one for holes, is probably not a real contact's.", "notes": ["every interface is clean and at 0 K; the search lets the outer 3 to 4 Å of each crystal mix, which for a reactive metal can take up most or all of the contact, as that may be only 11 Å thick", "the search is short and can miss the lowest arrangement, and the barriers have no image lowering or band bending", "the k-mesh is shifted to leave out the zone's centre, so states at a band's very edge aren't sampled; a negative barrier means that the Fermi level lies in the band, and its size is rough", "VASP supplied the band edges' small steps from the k-mesh to the true extrema, and the spin–orbit shift"], "caution": "Some of these results are doubtful; see the notes after them.", "electron_barrier_eV": 0.67, "hole_barrier_eV": -0.02, "hse06_band_gap_eV": 0.65, "interface_energy_J_per_m2": 0.89, "interface_energy_with_no_reservoir_J_per_m2": 1.06, "values_are": "means over the cells", "cells_without_a_result": 0, "barrier_standard_error_eV": 0.1, "barrier_standard_error_is": "from the 0.14 eV by which such a contact's cells usually scatter", "chemical_potentials_against_the_elements_eV": {"Ge": 0.0, "Au": -0.73, "Al": -0.36}, "cells": [{"contact_face": "(100)", "contact_strains_percent": [0.2, -5.6], "area_angstrom2": 68.3, "formula": "Al40Au16Ge78", "electron_barrier_eV": 0.77, "hole_barrier_eV": -0.11, "interface_energy_J_per_m2": 1.13, "k_mesh": [6, 2, 1], "largest_force_eV_per_angstrom": 0.04, "relaxation_settled": true, "thickest_mixed_layer_angstrom": 0.0, "contact_atoms": 56, "contact_atoms_over_3.6_angstrom_from_the_semiconductors": 40, "structure_from_the_learned_potential": {"lattice_angstrom": [[0.0, 5.676, 0.0], [-12.04, 0.0, 0.0], [0.996, -0.016, 41.147]], "species": ["Al", "Al", "Al", "Al", "Al", "Al", "Al", "Al", "Au", "Au", "Au", "Au", "Al", "Al", "Al", "Al", "Al", "Al", "Al", "Al", "Ge", "Ge", "Ge", "Ge", "Ge", "Ge", "Ge", "Ge", "Ge", "Ge", "Ge", "Ge", "Ge", "Ge", "Ge", "Ge", "Ge", "Ge", "Ge", "Ge", "Ge", "Ge", "Ge", "Ge", "Ge", "Ge", "Ge", "Ge", "Ge", "Ge", "Ge", "Ge", "Ge", "Ge", "Ge", "Ge", "Ge", "Ge", "Ge", "Ge", "Ge", "Ge", "Ge", "Ge", "Ge", "Ge", "Ge", "Ge", "Ge", "Ge", "Ge", "Ge", "Ge", "Ge", "Ge", "Ge", "Ge", "Ge", "Ge", "Ge", "Ge", "Ge", "Ge", "Ge", "Ge", "Ge", "Ge", "Ge", "Ge", "Ge", "Ge", "Ge", "Ge", "Ge", "Ge", "Ge", "Ge", "Ge", "Al", "Al", "Al", "Al", "Al", "Al", "Al", "Al", "Au", "Au", "Au", "Au", "Al", "Al", "Al", "Al", "Al", "Al", "Al", "Al", "Au", "Au", "Au", "Au", "Al", "Al", "Al", "Al", "Al", "Al", "Al", "Al", "Au", "Au", "Au", "Au"], "cartesian_positions_angstrom": [[-8.536, 2.11, -17.442], [-5.498, 4.988, -17.439], [-2.513, 4.994, -17.442], [-11.515, 2.116, -17.44], [-2.511, 2.149, -17.445], [-11.524, 4.958, -17.447], [-8.527, 4.954, -17.445], [-5.501, 2.144, -17.449], [-7.015, 3.545, -15.878], [-0.996, 3.553, -15.878], [-4.007, 0.777, -15.822], [-10.026, 0.651, -15.823], [-5.365, 4.796, -14.374], [-11.384, 2.306, -14.375], [-2.654, 4.793, -14.374], [-8.669, 2.303, -14.37], [-5.977, 1.717, -14.338], [-8.061, 5.375, -14.341], [-11.998, 5.385, -14.339], [-2.035, 1.717, -14.339], [-10.029, 2.809, -12.109], [-4.012, 4.292, -12.108], [-2.006, 2.797, -12.08], [-6.011, 2.792, -12.076], [-8.023, 4.303, -12.075], [0.007, 4.306, -12.077], [-10.031, 1.393, -10.085], [-4.011, 0.028, -10.082], [-2.002, 1.428, -10.039], [-6.019, 1.426, -10.036], [-8.02, 5.672, -10.037], [-0.003, 5.673, -10.038], [-10.032, 2.822, -8.057], [-4.012, 4.274, -8.057], [-6.016, 2.841, -8.026], [-2.009, 2.84, -8.027], [-8.03, 4.256, -8.028], [0.005, 4.257, -8.028], [-2.007, 1.419, -6.02], [-10.033, 1.419, -6.02], [-6.02, 1.419, -6.02], [0.0, 0.0, -6.02], [-8.027, 0.0, -6.02], [-4.013, 0.0, -6.02], [0.0, 4.257, -4.013], [-8.027, 4.257, -4.013], [-4.013, 4.257, -4.013], [-10.033, 2.838, -4.013], [-6.02, 2.838, -4.013], [-2.007, 2.838, -4.013], [-10.033, 1.419, -2.007], [-6.02, 1.419, -2.007], [-2.007, 1.419, -2.007], [-8.027, 0.0, -2.007], [-4.013, 0.0, -2.007], [0.0, 0.0, -2.007], [-8.027, 4.257, 0.0], [-4.013, 4.257, 0.0], [0.0, 4.257, 0.0], [-6.02, 2.838, 0.0], [-2.007, 2.838, 0.0], [-10.033, 2.838, 0.0], [-6.02, 1.419, 2.007], [-2.007, 1.419, 2.007], [-10.033, 1.419, 2.007], [-4.013, 0.0, 2.007], [0.0, 0.0, 2.007], [-8.027, 0.0, 2.007], [-4.013, 4.257, 4.013], [0.0, 4.257, 4.013], [-8.027, 4.257, 4.013], [-2.007, 2.838, 4.013], [-10.033, 2.838, 4.013], [-6.02, 2.838, 4.013], [-2.007, 1.419, 6.02], [-10.033, 1.419, 6.02], [-6.02, 1.419, 6.02], [0.0, 0.0, 6.02], [-8.027, 0.0, 6.02], [-4.013, 0.0, 6.02], [-8.025, 4.256, 8.028], [-4.018, 4.256, 8.028], [-10.039, 2.84, 8.028], [-2.006, 2.838, 8.028], [-0.002, 4.273, 8.057], [-6.022, 2.821, 8.058], [-8.035, 5.67, 10.039], [-2.012, 1.42, 10.038], [-4.012, 5.666, 10.042], [-10.033, 1.425, 10.04], [-0.001, 0.025, 10.083], [-6.023, 1.388, 10.083], [-8.024, 4.301, 12.074], [-2.007, 2.784, 12.078], [-10.037, 2.795, 12.079], [-4.018, 4.292, 12.078], [-0.008, 4.284, 12.105], [-6.025, 2.801, 12.108], [-10.068, 1.704, 14.334], [-7.99, 5.371, 14.34], [-4.046, 5.372, 14.34], [-1.965, 1.708, 14.34], [-4.657, 2.293, 14.367], [-10.682, 4.781, 14.37], [-7.376, 2.29, 14.373], [-1.354, 4.788, 14.377], [-6.017, 0.641, 15.824], [-12.035, 0.765, 15.826], [-9.028, 3.536, 15.881], [-3.008, 3.54, 15.882], [-1.494, 2.136, 17.444], [-4.522, 4.947, 17.447], [-7.512, 4.942, 17.444], [-10.54, 2.132, 17.448], [-7.511, 2.099, 17.442], [-10.548, 4.977, 17.441], [-1.49, 4.98, 17.443], [-4.527, 2.103, 17.441], [-12.037, 3.555, 19.008], [-9.026, 0.694, 19.006], [-6.017, 3.52, 19.009], [-3.008, 0.707, 19.006], [-10.527, 4.958, 20.584], [-7.523, 2.107, 20.574], [-4.519, 4.958, 20.563], [-1.503, 2.13, 20.574], [-7.525, 4.946, 20.574], [-4.509, 2.119, 20.585], [-1.504, 4.97, 20.573], [-10.541, 2.118, 20.562], [-12.037, 0.705, 22.146], [-9.028, 3.518, 22.141], [-6.018, 0.693, 22.146], [-3.008, 3.556, 22.142]]}, "structure_relaxed_in_r2scan": {"lattice_angstrom": [[0.0, 5.676, 0.0], [-12.04, 0.0, 0.0], [1.023, -0.013, 40.969]], "species": ["Al", "Al", "Al", "Al", "Al", "Al", "Al", "Al", "Au", "Au", "Au", "Au", "Al", "Al", "Al", "Al", "Al", "Al", "Al", "Al", "Ge", "Ge", "Ge", "Ge", "Ge", "Ge", "Ge", "Ge", "Ge", "Ge", "Ge", "Ge", "Ge", "Ge", "Ge", "Ge", "Ge", "Ge", "Ge", "Ge", "Ge", "Ge", "Ge", "Ge", "Ge", "Ge", "Ge", "Ge", "Ge", "Ge", "Ge", "Ge", "Ge", "Ge", "Ge", "Ge", "Ge", "Ge", "Ge", "Ge", "Ge", "Ge", "Ge", "Ge", "Ge", "Ge", "Ge", "Ge", "Ge", "Ge", "Ge", "Ge", "Ge", "Ge", "Ge", "Ge", "Ge", "Ge", "Ge", "Ge", "Ge", "Ge", "Ge", "Ge", "Ge", "Ge", "Ge", "Ge", "Ge", "Ge", "Ge", "Ge", "Ge", "Ge", "Ge", "Ge", "Ge", "Ge", "Al", "Al", "Al", "Al", "Al", "Al", "Al", "Al", "Au", "Au", "Au", "Au", "Al", "Al", "Al", "Al", "Al", "Al", "Al", "Al", "Au", "Au", "Au", "Au", "Al", "Al", "Al", "Al", "Al", "Al", "Al", "Al", "Au", "Au", "Au", "Au"], "cartesian_positions_angstrom": [[-8.532, 2.136, -17.407], [-5.511, 4.98, -17.415], [-2.513, 4.966, -17.407], [-11.532, 2.123, -17.415], [-2.514, 2.139, -17.388], [-11.54, 4.96, -17.374], [-8.535, 4.964, -17.388], [-5.521, 2.143, -17.373], [-7.024, 3.564, -15.848], [-1.004, 3.54, -15.848], [-4.009, 0.757, -15.824], [-10.03, 0.67, -15.823], [-5.369, 4.806, -14.367], [-11.388, 2.297, -14.368], [-2.654, 4.802, -14.375], [-8.673, 2.3, -14.374], [-5.984, 1.722, -14.333], [-8.044, 5.398, -14.323], [-12.005, 5.381, -14.332], [-2.023, 1.704, -14.323], [-10.021, 2.808, -12.106], [-4.001, 4.294, -12.106], [-1.987, 2.778, -12.07], [-6.016, 2.786, -12.073], [-8.007, 4.323, -12.07], [0.004, 4.314, -12.074], [-10.023, 1.383, -10.073], [-4.003, 0.04, -10.072], [-1.99, 1.435, -10.025], [-6.018, 1.436, -10.03], [-8.01, 5.664, -10.024], [0.002, 5.663, -10.029], [-10.03, 2.827, -8.056], [-4.01, 4.27, -8.056], [-6.014, 2.844, -8.023], [-2.005, 2.845, -8.021], [-8.025, 4.251, -8.022], [0.006, 4.253, -8.024], [-2.007, 1.419, -6.02], [-10.033, 1.419, -6.02], [-6.02, 1.419, -6.02], [0.0, 0.0, -6.02], [-8.027, 0.0, -6.02], [-4.013, 0.0, -6.02], [0.0, 4.257, -4.013], [-8.027, 4.257, -4.013], [-4.013, 4.257, -4.013], [-10.033, 2.838, -4.013], [-6.02, 2.838, -4.013], [-2.007, 2.838, -4.013], [-10.033, 1.419, -2.007], [-6.02, 1.419, -2.007], [-2.007, 1.419, -2.007], [-8.027, 0.0, -2.007], [-4.013, 0.0, -2.007], [0.0, 0.0, -2.007], [-8.027, 4.257, 0.0], [-4.013, 4.257, 0.0], [0.0, 4.257, 0.0], [-6.02, 2.838, 0.0], [-2.007, 2.838, 0.0], [-10.033, 2.838, 0.0], [-6.02, 1.419, 2.007], [-2.007, 1.419, 2.007], [-10.033, 1.419, 2.007], [-4.013, 0.0, 2.007], [0.0, 0.0, 2.007], [-8.027, 0.0, 2.007], [-4.013, 4.257, 4.013], [0.0, 4.257, 4.013], [-8.027, 4.257, 4.013], [-2.007, 2.838, 4.013], [-10.033, 2.838, 4.013], [-6.02, 2.838, 4.013], [-2.007, 1.419, 6.02], [-10.033, 1.419, 6.02], [-6.02, 1.419, 6.02], [0.0, 0.0, 6.02], [-8.027, 0.0, 6.02], [-4.013, 0.0, 6.02], [-8.027, 4.251, 8.026], [-4.018, 4.252, 8.028], [-10.038, 2.84, 8.028], [-2.007, 2.841, 8.027], [-0.002, 4.268, 8.06], [-6.022, 2.824, 8.061], [-8.04, 5.658, 10.035], [-2.02, 1.43, 10.034], [-4.013, 5.656, 10.04], [-10.033, 1.433, 10.039], [-0.006, 0.034, 10.081], [-6.027, 1.379, 10.082], [-8.041, 4.316, 12.084], [-2.02, 2.768, 12.084], [-10.034, 2.78, 12.088], [-4.013, 4.305, 12.089], [-0.01, 4.288, 12.12], [-6.029, 2.798, 12.122], [-10.061, 1.712, 14.351], [-8.001, 5.385, 14.343], [-4.04, 5.367, 14.353], [-1.98, 1.695, 14.342], [-4.657, 2.286, 14.39], [-10.677, 4.793, 14.389], [-7.37, 2.287, 14.398], [-1.351, 4.792, 14.397], [-6.015, 0.658, 15.85], [-12.035, 0.745, 15.85], [-9.02, 3.552, 15.874], [-3.0, 3.527, 15.874], [-1.492, 2.126, 17.42], [-4.506, 4.947, 17.404], [-7.511, 4.952, 17.42], [-10.525, 2.131, 17.404], [-7.514, 2.124, 17.438], [-10.534, 4.967, 17.448], [-1.493, 4.954, 17.439], [-4.514, 2.111, 17.448], [-12.031, 3.532, 18.956], [-9.022, 0.708, 18.965], [-6.011, 3.544, 18.956], [-3.003, 0.693, 18.965], [-10.516, 4.944, 20.509], [-7.512, 2.127, 20.506], [-4.509, 4.944, 20.502], [-1.493, 2.118, 20.505], [-7.512, 4.958, 20.505], [-4.496, 2.132, 20.509], [-1.492, 4.948, 20.506], [-10.529, 2.132, 20.502], [-12.022, 0.694, 22.044], [-9.013, 3.544, 22.052], [-6.002, 0.707, 22.044], [-2.994, 3.532, 22.052]]}}, {"contact_face": "(110)", "contact_strains_percent": [-5.6, -5.6], "area_angstrom2": 45.6, "formula": "Al24Au12Ge52", "electron_barrier_eV": 0.57, "hole_barrier_eV": 0.08, "interface_energy_J_per_m2": 0.65, "k_mesh": [4, 4, 1], "largest_force_eV_per_angstrom": 0.058, "relaxation_settled": true, "thickest_mixed_layer_angstrom": 0.0, "contact_atoms": 36, "contact_atoms_over_3.6_angstrom_from_the_semiconductors": 24, "structure_from_the_learned_potential": {"lattice_angstrom": [[4.013, 5.676, 0.0], [-4.013, 5.676, 0.0], [2.002, -2.85, 39.744]], "species": ["Al", "Al", "Au", "Au", "Al", "Al", "Al", "Al", "Au", "Au", "Al", "Al", "Ge", "Ge", "Ge", "Ge", "Ge", "Ge", "Ge", "Ge", "Ge", "Ge", "Ge", "Ge", "Ge", "Ge", "Ge", "Ge", "Ge", "Ge", "Ge", "Ge", "Ge", "Ge", "Ge", "Ge", "Ge", "Ge", "Ge", "Ge", "Ge", "Ge", "Ge", "Ge", "Ge", "Ge", "Ge", "Ge", "Ge", "Ge", "Ge", "Ge", "Ge", "Ge", "Ge", "Ge", "Ge", "Ge", "Ge", "Ge", "Ge", "Ge", "Ge", "Ge", "Al", "Al", "Au", "Au", "Al", "Al", "Al", "Al", "Au", "Au", "Al", "Al", "Al", "Al", "Al", "Al", "Au", "Au", "Al", "Al", "Al", "Al", "Au", "Au"], "cartesian_positions_angstrom": [[-0.004, 4.195, -16.57], [-0.004, 9.87, -16.57], [2.003, 8.363, -16.546], [-2.01, 8.363, -16.545], [-0.005, 6.883, -16.476], [-0.005, 1.207, -16.476], [-2.01, 4.124, -14.464], [2.004, 4.124, -14.464], [-0.002, 11.238, -14.264], [-0.002, 5.562, -14.264], [2.005, 7.07, -14.249], [-2.008, 7.07, -14.249], [2.014, 8.466, -12.094], [-2.0, 8.466, -12.093], [0.006, 9.952, -12.071], [0.006, 4.277, -12.071], [0.004, 5.672, -10.049], [0.004, 11.348, -10.049], [-2.003, 7.082, -10.056], [2.01, 7.082, -10.056], [2.008, 2.835, -8.04], [0.002, 9.937, -8.034], [2.008, 8.511, -8.04], [0.001, 4.262, -8.034], [-2.007, 7.095, -6.02], [2.007, 7.095, -6.02], [-4.013, 5.676, -6.02], [0.0, 5.676, -6.02], [0.0, 9.932, -4.013], [0.0, 4.257, -4.013], [-2.007, 8.514, -4.013], [-2.007, 2.838, -4.013], [-2.007, 7.095, -2.007], [2.007, 7.095, -2.007], [-4.013, 5.676, -2.007], [0.0, 5.676, -2.007], [0.0, 9.932, 0.0], [0.0, 4.257, 0.0], [-2.007, 8.514, 0.0], [-2.007, 2.838, 0.0], [-2.007, 7.095, 2.007], [2.007, 7.095, 2.007], [-4.013, 5.676, 2.007], [0.0, 5.676, 2.007], [0.0, 9.932, 4.013], [0.0, 4.257, 4.013], [-2.007, 8.514, 4.013], [-2.007, 2.838, 4.013], [-2.007, 7.095, 6.02], [2.007, 7.095, 6.02], [-4.013, 5.676, 6.02], [0.0, 5.676, 6.02], [-0.003, 9.937, 8.033], [-0.004, 4.261, 8.033], [2.003, 8.511, 8.039], [2.003, 2.836, 8.039], [2.002, 7.079, 10.052], [-2.012, 7.078, 10.052], [-0.005, 11.344, 10.049], [-0.005, 5.669, 10.049], [-0.004, 4.268, 12.065], [-2.01, 8.46, 12.089], [2.004, 8.46, 12.09], [-0.004, 9.943, 12.066], [-2.018, 7.055, 14.238], [1.995, 7.055, 14.238], [-0.013, 11.223, 14.264], [-0.013, 5.547, 14.264], [-2.021, 4.107, 14.456], [1.992, 4.107, 14.456], [-0.012, 1.197, 16.469], [-0.012, 6.872, 16.469], [1.996, 8.351, 16.543], [-2.018, 8.351, 16.543], [-0.012, 9.859, 16.564], [-0.012, 4.184, 16.564], [-2.017, 7.036, 18.77], [1.996, 7.036, 18.77], [-2.017, 4.054, 18.764], [1.996, 4.054, 18.764], [-0.01, 5.552, 18.745], [-0.01, 11.228, 18.745], [-0.01, 9.874, 20.967], [-0.01, 4.198, 20.967], [-0.01, 6.891, 20.975], [-0.01, 1.216, 20.975], [1.998, 8.39, 20.997], [-2.016, 8.39, 20.997]]}, "structure_relaxed_in_r2scan": {"lattice_angstrom": [[4.013, 5.676, 0.0], [-4.013, 5.676, 0.0], [1.997, -2.888, 39.711]], "species": ["Al", "Al", "Au", "Au", "Al", "Al", "Al", "Al", "Au", "Au", "Al", "Al", "Ge", "Ge", "Ge", "Ge", "Ge", "Ge", "Ge", "Ge", "Ge", "Ge", "Ge", "Ge", "Ge", "Ge", "Ge", "Ge", "Ge", "Ge", "Ge", "Ge", "Ge", "Ge", "Ge", "Ge", "Ge", "Ge", "Ge", "Ge", "Ge", "Ge", "Ge", "Ge", "Ge", "Ge", "Ge", "Ge", "Ge", "Ge", "Ge", "Ge", "Ge", "Ge", "Ge", "Ge", "Ge", "Ge", "Ge", "Ge", "Ge", "Ge", "Ge", "Ge", "Al", "Al", "Au", "Au", "Al", "Al", "Al", "Al", "Au", "Au", "Al", "Al", "Al", "Al", "Al", "Al", "Au", "Au", "Al", "Al", "Al", "Al", "Au", "Au"], "cartesian_positions_angstrom": [[-0.001, 4.229, -16.589], [-0.001, 9.904, -16.59], [2.006, 8.41, -16.529], [-2.007, 8.41, -16.529], [-0.001, 6.938, -16.428], [-0.001, 1.263, -16.428], [-2.007, 4.11, -14.383], [2.006, 4.11, -14.383], [-0.0, 11.217, -14.274], [-0.0, 5.542, -14.274], [2.006, 7.06, -14.239], [-2.007, 7.06, -14.239], [2.007, 8.445, -12.049], [-2.006, 8.445, -12.049], [-0.0, 9.932, -12.039], [-0.0, 4.256, -12.039], [0.0, 5.661, -10.025], [0.0, 11.336, -10.025], [-2.006, 7.06, -10.018], [2.007, 7.06, -10.018], [2.007, 2.834, -8.031], [0.0, 9.93, -8.021], [2.007, 8.51, -8.031], [0.0, 4.254, -8.022], [-2.007, 7.095, -6.02], [2.007, 7.095, -6.02], [-4.013, 5.676, -6.02], [0.0, 5.676, -6.02], [0.0, 9.932, -4.013], [0.0, 4.257, -4.013], [-2.007, 8.514, -4.013], [-2.007, 2.838, -4.013], [-2.007, 7.095, -2.007], [2.007, 7.095, -2.007], [-4.013, 5.676, -2.007], [0.0, 5.676, -2.007], [0.0, 9.932, 0.0], [0.0, 4.257, 0.0], [-2.007, 8.514, 0.0], [-2.007, 2.838, 0.0], [-2.007, 7.095, 2.007], [2.007, 7.095, 2.007], [-4.013, 5.676, 2.007], [0.0, 5.676, 2.007], [0.0, 9.932, 4.013], [0.0, 4.257, 4.013], [-2.007, 8.514, 4.013], [-2.007, 2.838, 4.013], [-2.007, 7.095, 6.02], [2.007, 7.095, 6.02], [-4.013, 5.676, 6.02], [0.0, 5.676, 6.02], [-0.003, 9.927, 8.02], [-0.003, 4.251, 8.02], [2.004, 8.507, 8.032], [2.004, 2.831, 8.032], [2.002, 7.054, 10.017], [-2.012, 7.054, 10.017], [-0.005, 11.33, 10.024], [-0.005, 5.654, 10.024], [-0.008, 4.246, 12.037], [-2.014, 8.436, 12.047], [1.999, 8.436, 12.047], [-0.008, 9.922, 12.037], [-2.015, 7.041, 14.234], [1.998, 7.041, 14.234], [-0.009, 11.197, 14.275], [-0.009, 5.521, 14.275], [-2.015, 4.089, 14.388], [1.998, 4.089, 14.388], [-0.011, 1.233, 16.433], [-0.011, 6.909, 16.433], [1.996, 8.38, 16.53], [-2.018, 8.38, 16.53], [-0.011, 9.876, 16.587], [-0.011, 4.2, 16.587], [-2.018, 7.069, 18.751], [1.995, 7.069, 18.751], [-2.018, 4.096, 18.722], [1.995, 4.096, 18.722], [-0.011, 5.601, 18.745], [-0.011, 11.277, 18.745], [-0.011, 9.901, 20.956], [-0.011, 4.225, 20.956], [-0.011, 6.928, 20.998], [-0.011, 1.252, 20.998], [1.996, 8.432, 20.97], [-2.018, 8.432, 20.97]]}}], "notes_on_the_results": {"notes": ["at hole barriers under 0.02 eV the Fermi level is inside r²SCAN's own valence band, whose holes may hold the barrier up", "the search could add or remove atoms at the chemical potentials given, as if from a reservoir, and the interface energy includes what that gained; had the two crystals been their only source, with pure elements left over, the same cells would give 1.06 J/m², or less if those elements reacted in turn"]}, "run_times": ["structure search with the learned potential PET-MAD, 3 runs (88 to 134 atoms): 275 to 1,055 s each on 16 vCPUs (AMD EPYC, Intel Xeon).", "r²SCAN relaxation in our DFT code, 2 runs (88 to 134 atoms): 96 to 115 s each on 16 vCPUs (AMD EPYC).", "r²SCAN single point in our DFT code (134 atoms): 451 s on 16 vCPUs (AMD EPYC).", "r²SCAN single point in our DFT code (88 atoms): 139 s on 16 vCPUs (AMD EPYC)."]}